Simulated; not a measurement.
{"formula": "Cs2RbBAs2", "space_group": "C2/c", "property": "band gap", "method": {"name": "HSE06, without phonons or spin–orbit coupling, but for the values that name the coupling", "program": "dft", "known_error": "In our tests on 150 semiconductors to which it gave 1 to 4 eV, HSE06 missed the measured gap by 0.3 eV on average, and was up to about 1 eV too narrow in ionic ones."}, "notes": ["HSE06's band edges were sought on its k-mesh, at points where the ground state's bands lie at or near their edges, and where its own levels pointed to a narrower gap. So a place that symmetry doesn't fix is usually taken from those bands, and is only rough.", "Coordinates of k are in the reciprocal axes of the conventional cell."], "structure": {"cell": {"a": 9.725, "b": 9.861, "c": 9.864, "beta": 110.8}, "sites": [["Cs", "8f", 0.1985, 0.052, 0.4824], ["Rb", "4e", 0, 0.648, 0.25], ["B", "4e", 0, 0.2921, 0.25], ["As", "8f", 0.1249, 0.2888, 0.1433]], "relaxed_in": "r²SCAN+rVV10", "starting_structure": "a calculated one, made by putting other elements into a structure from the Materials Project or the Crystallography Open Database and relaxing it with the learned potential PET-OMat"}, "values": {"band_gap_eV": 2.14, "gap_type": "indirect", "valence_top_at": "near k = (0, 0.55, 0)", "conduction_bottom_at": "near k = (0.65, 0, −0.38)", "least_direct_gap_eV": 2.24, "least_direct_gap_at": "near k = (0.64, 0.02, −0.43)", "band_gap_with_spin_orbit_eV": 2.12}, "ground_state": {"method": "r²SCAN+rVV10", "program": "dft", "energy_above_hull_meV_per_atom": 9, "band_gap_eV": 1.74, "magnetic_order": "none"}, "notes_on_the_results": {"notes": ["The gap with spin–orbit coupling is HSE06's, less the 0.02 eV that the coupling takes from the gap in r²SCAN on this structure."]}, "run_times": {"this_property": ["HSE06 single point with band energies (12 atoms, 30 k-points, bands at 8 k-points): 25 s on 16 vCPUs (AMD EPYC).", "r²SCAN single point, 2 runs (12 atoms): 13 s (24 k-points) and 29 s (96 k-points) on 4 vCPUs (Intel Xeon).", "r²SCAN single point with band energies, 2 runs (12 atoms, 24 k-points): 6 s (bands at 45 k-points) and 11 s (bands at 74 k-points) on 16 vCPUs (AMD EPYC).", "r²SCAN single point with band energies (12 atoms, 24 k-points, bands at 35 k-points): 21 s on 4 vCPUs (Intel Xeon).", "r²SCAN+SOC single point with band energies (12 atoms, 24 k-points, with a search for the band edges over many further k-points): 12 s on 16 vCPUs (AMD EPYC).", "Together these used 19 vCPU-minutes.", "Of these, the runs added for a study of the band edges with spin–orbit coupling (methods run: r²SCAN, r²SCAN+SOC) used 12 vCPU-minutes.", "A calculation may also rest on runs that weren't added for it."]}}